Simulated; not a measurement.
{"formula": "Ti4Pd3Pt", "space_group": "Pmmm", "property": "plasma frequency and Fermi velocity", "method": {"name": "r²SCAN", "program": "The DFT code and BoltzTraP2 26.3.1", "known_error": "In our tests on 28 metals, its plasma frequencies missed the measured ones by 13% in the median and were mostly too high, most of all in the magnets Fe and FeSn, at 1.7 and 2.6 times the measured."}, "notes": ["BoltzTraP2 interpolated the bands from 1856 irreducible k-points. The sums over the Fermi surface are at 300 K, without spin–orbit coupling. The plasma frequency is Drude's, unscreened. All electrons are taken to have one mean free path λ, which isn't calculated. Correlations that make electrons heavier are left out.", "These are the figures of the magnetic order that is given, and can change much with that order."], "caution": "The crystal's structure or ground state is in some doubt; see the notes after the results.", "values": {"plasma_frequency_eV": 4.94, "rms_fermi_velocity_1e5_m_per_s": 3.64, "resistivity_times_mean_free_path_1e-16_ohm_m2": 7.89, "lowest_plasma_frequency_eV": 4.47, "highest_plasma_frequency_eV": 5.35, "resistivity_times_mean_free_path_along_best_axis_1e-16_ohm_m2": 6.6, "resistivity_times_mean_free_path_along_worst_axis_1e-16_ohm_m2": 9.95, "spin_polarisation_of_current_percent": 1}, "structure": {"cell": {"a": 2.823, "b": 4.712, "c": 9.443}, "sites": [["Ti", "1a", 0, 0, 0], ["Ti", "1c", 0, 0, 0.5], ["Ti", "2r", 0, 0.5, 0.2521], ["Pd", "1f", 0.5, 0.5, 0], ["Pd", "2s", 0.5, 0, 0.2451], ["Pt", "1h", 0.5, 0.5, 0.5]], "relaxed_in": "r²SCAN", "starting_structure": "a calculated one from the Alexandria database"}, "ground_state": {"method": "r²SCAN", "program": "dft", "energy_above_hull_meV_per_atom": 97, "magnetic_order": "ferromagnetic", "kind_of_order_is_decided_in_this_method": false}, "notes_on_the_results": {"notes": ["The plasma frequency is 5.35 eV along a, 4.97 along b and 4.47 along c, with a root mean square of 4.94.", "The resistivity times λ is 6.60 × 10⁻¹⁶ Ω m² along a, 7.80 along b and 9.95 along c, with a harmonic mean of 7.89.", "The mean plasma frequency is 3.51 eV for the majority spin and 3.48 eV for the minority spin, which add in squares. In these sums the two spins have 0.69 and 0.42 states per eV and atom, with root-mean-square velocities of 3.26 and 4.19 × 10⁵ m/s. With one relaxation time, the current's spin polarisation is 1%, in favour of the majority spin.", "The remaining notes are on the crystal's structure and ground state.", "The magnetic order is undecided, since the lowest states are too close to rank with confidence. DFT often gives a metal weak moments that the real one lacks, so this one's may not be real."]}, "run_times": {"this_property": ["r²SCAN single point with band energies, 11 runs (8 atoms, 704 k-points, spin-polarised): from 16 s (bands at 115 k-points) to 34 s (bands at 320 k-points) on 16 vCPUs, summing to 4.8 min.", "BoltzTraP2, band interpolation and Boltzmann transport, 4 runs (8 atoms): from 9 s (27 bands, 115 irreducible k-points) to 31 s (28 bands, 1,856 irreducible k-points) on 4 vCPUs (AMD EPYC), summing to 64 s.", "Together these used 81 vCPU-minutes."]}}